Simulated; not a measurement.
{"formula": "BiCuNiO4", "space_group": "Imma", "property": "relaxed structure and formation energy", "method": {"name": "r²SCAN+U (U = 2.4 eV on Ni)", "program": "dft", "known_error": "On oxides and halides with a U in our tests, it missed measured formation enthalpies by 0.03 eV per atom and volumes by 1% on average. Its competing phases and elements may have used any of our builds. Put on one zero, their energies agreed within 0.13 meV per atom in nine of ten, but about one magnetic run in fifty ended in another state."}, "notes": ["A learned potential took the relaxation's first steps, and DFT finished it. No distortion of lower symmetry was looked for, except any that an order of spins or orbitals brings, so the crystal may be unstable against one.", "The values with spin–orbit coupling rest on a further run, with no atom moved and the spins started along c. All the others leave it out. In our tests on four compounds of Pb, formation energies lay 0.12 eV per atom below measured enthalpies on average without the coupling, and 0.03 below with it.", "The hull is built from a list of measured and predicted phases of these elements, in the same method. Most of those were relaxed by a learned potential and then loosely by DFT, which in a few left the potential's cell as it was.", "The energies of the metals with a U, and of O₂, F₂ and Cl₂, each have a shift that is fitted to measured formation enthalpies.", "A label such as O1 counts that element's sites, in the structure's order.", "The formation energy is relative to rhombohedral Bi, fcc Cu, Ni's fitted energy and O₂'s fitted energy.", "Our list of phases has no other structure of this formula, so none was compared.", "r²SCAN binds monovalent Cu in oxides too weakly against divalent Cu and the metal, by about 0.1 eV for each Cu atom in our test against measurement. So it makes Cu₂O unstable against CuO and Cu, though the real one is stable.", "r²SCAN+U can choose the wrong magnetic order, or give one to a crystal that really has none."], "caution": "Some of these results are doubtful; see the notes after them.", "values": {"formation_energy_eV_per_atom": -0.961, "energy_above_hull_meV_per_atom": 159, "band_gap_eV": 0.0, "states_at_fermi_level_per_eV_per_atom": 0.17, "unenhanced_sommerfeld_coefficient_mJ_per_K2_per_mol_of_atoms": 0.41, "density_g_per_cm3": 7.66, "volume_Å3_per_atom": 12.24, "magnetic_order": "antiferromagnetic", "kind_of_order_is_decided_in_this_method": true, "net_moment_μB_per_formula_unit": 0.0, "formation_energy_with_spin_orbit_eV_per_atom": -0.895, "band_gap_with_spin_orbit_eV": 0.0, "states_at_fermi_level_with_spin_orbit_per_eV_per_atom": 0.19, "dimensions_of_bonding": 3, "is_polar": false, "nearest_neighbours_Å": {"Cu–O": 2.02, "Ni–O": 2.1, "Bi–O": 2.13}, "neighbours": {"Bi": "6 O (2 at 2.13 and 4 at 2.20 Å) [BiO₆ octahedron, angles 84 to 96°]", "Cu": "4 O (2 at 2.02 and 2 at 2.06 Å) [CuO₄ tetrahedron, angles 101 to 123°]", "Ni": "6 O (4 at 2.10 and 2 at 2.11 Å) [NiO₆ octahedron]", "O1": "1 Cu at 2.06 Å, 2 Ni at 2.10 Å and 1 Bi at 2.13 Å", "O2": "1 Cu at 2.02 Å, 1 Ni at 2.11 Å and 2 Bi at 2.20 Å"}, "shortest_distances_of_other_pairs_Å": {"Ni–Ni": 3.03, "Bi–Ni": 3.11, "Bi–Bi": 3.27, "Bi–Cu": 3.5, "Cu–Cu": 3.56, "Cu–Ni": 3.72}, "lowest_mixture_of_other_formulas": [{"formula": "BiCu2O4", "space_group": "I4_1/a", "share_of_atoms": 0.5, "formation_energy_eV_per_atom": -1.021, "structure_is_from": "our own calculations"}, {"formula": "Ni7O8", "space_group": "Fm-3m", "share_of_atoms": 0.268, "formation_energy_eV_per_atom": -1.166, "structure_is_from": "our own calculations"}, {"formula": "Bi4O7", "space_group": "P-1", "share_of_atoms": 0.196, "formation_energy_eV_per_atom": -1.291, "structure_is_from": "the Materials Project"}, {"formula": "NiO", "space_group": "Fm-3m", "share_of_atoms": 0.036, "formation_energy_eV_per_atom": -1.234, "structure_is_from": "the Materials Project"}], "energy_above_that_mixture_meV_per_atom": 159}, "structure": {"cell": {"a": 6.059, "b": 6.538, "c": 8.655}, "sites": [["Bi", "4a", 0, 0, 0], ["Cu", "4e", 0, 0.25, 0.6421], ["Ni", "4c", 0.25, 0.25, 0.25], ["O", "8h", 0, 0.0269, 0.2448], ["O", "8i", 0.243, 0.25, 0.0059]], "relaxed_in": "r²SCAN+U (U = 2.4 eV on Ni)", "before_relaxation": {"source": "a calculated one from the Alexandria database", "space_group": "Imma", "cell": {"a": 6.148, "b": 6.586, "c": 8.762}, "sites": [["Bi", "4a", 0, 0, 0], ["Cu", "4e", 0, 0.25, 0.6419], ["Ni", "4c", 0.25, 0.25, 0.25], ["O", "8h", 0, 0.0267, 0.2465], ["O", "8i", 0.2455, 0.25, 0.0054]]}}, "notes_on_the_results": {"notes": ["The states at the Fermi level are averaged over about 0.1 eV. Its bands overlap so little that this average may be what gives it most of them, so they and the Sommerfeld coefficient are only rough.", "Through its 6 O, Bi shares edges with 2 Bi and 4 Ni, and corners with 6 Cu. Through its 4 O, Cu shares corners with 6 Bi and 6 Ni. Through its 6 O, Ni shares edges with 4 Bi and 2 Ni, and corners with 6 Cu.", "Occupations of the d shells' natural orbitals, out of 1 for each spin, with U = 2.4 eV on Ni: Ni, majority 1.00 × 3, 0.99 × 2 and minority 1.00, 0.99 × 2, 0.16, 0.15.", "The electrons with a U may settle in several states, and this is the lowest that a search found in this cell.", "It has no gap, as the valence and conduction bands overlap, by at least 0.07 eV.", "With spin–orbit coupling it has no gap, as the valence and conduction bands overlap by at least 0.07 eV. Without it there is none, as they overlap by at least 0.07 eV. The two overlaps come from different k-points, so a change in them needn't all be the coupling's.", "The crystal comes out as a metal with its U, which suits insulators: a U favours moments, and an order of charges or orbitals that would open a gap can be missed."]}, "run_times": {"relaxation_and_ground_state": ["The learned potential PET-OMat, first guess at the structure, which DFT may not use (14 atoms): 13 s on 4 vCPUs (AMD EPYC).", "r²SCAN+U single point, 8 runs: from 13 s (28 atoms, 3×3×3 k-mesh, spin-polarised, light settings) to 25 s (14 atoms, 192 k-points, spin-polarised, light settings) on 4 vCPUs (AMD EPYC), summing to 2.6 min.", "r²SCAN+U single point, 14 runs (spin-polarised): from 12 s (14 atoms, 6×6×6 k-mesh, light settings) to 1.8 min (28 atoms, 256 k-points) on 16 vCPUs (AMD EPYC), summing to 6.8 min.", "r²SCAN+U search for the lowest filling of the orbitals, 2 runs (spin-polarised, light settings): 24 s (28 atoms, 8 k-points) and 27 s (14 atoms, 16 k-points) on 4 vCPUs (AMD EPYC).", "r²SCAN+U relaxation (14 atoms, 6×6×6 k-mesh, spin-polarised, 7 steps): 26 s on 16 vCPUs (AMD EPYC).", "r²SCAN+U single point with band energies, 2 runs (28 atoms, 256 k-points, spin-polarised): 45 s (bands at 15 k-points) and 90 s (bands at 143 k-points) on 16 vCPUs (AMD EPYC).", "r²SCAN+U single point with density of states (28 atoms, 64 k-points, 512-point k-mesh for the density of states, spin-polarised): 46 s on 16 vCPUs (AMD EPYC).", "r²SCAN+U+SOC single point with density of states (28 atoms, 64 k-points, 512-point k-mesh for the density of states): 2.9 min on 16 vCPUs (AMD EPYC).", "r²SCAN+U+SOC single point with band energies (28 atoms, 64 k-points, bands at 14 k-points): 1.8 min on 16 vCPUs (AMD EPYC).", "Together these used 4.2 vCPU-hours."]}}